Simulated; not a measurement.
{"formula": "Yb4Rh7Ge6", "space_group": "Im-3m", "property": "magnetic ground state among collinear orders", "method": {"name": "r²SCAN", "program": "dft", "known_error": "On compounds of Ce, Yb and the actinides in our tests, it told rightly whether a magnet has a net moment or is an antiferromagnet in 29 of 41, and gave moments to 30 of 43 that have no magnetic order. Its competing phases and elements may have used any of our builds. Put on one zero, their energies agreed within 0.13 meV per atom in nine of ten, but about one magnetic run in fifty ended in another state."}, "notes": ["The moments are spins alone, and a site's is that within a sphere whose radius is about 0.4 of its atom's shortest bond.", "The values with spin–orbit coupling rest on a further run, with no atom moved and the spins started along c. All the others leave it out.", "r²SCAN binds trivalent Yb too weakly, by about 0.6 eV for each Yb atom beyond its usual error, and divalent YbCl₂ by 0.4, in our tests against measurement. It also puts Yb's filled 4f levels too high, which narrows the gap of a compound of divalent Yb or closes it.", "r²SCAN can give a metal moments that are too large, or that the real one lacks, and can choose the wrong order."], "caution": "Some of these results are doubtful; see the notes after them.", "values": {"magnetic_order": "ferrimagnetic", "kind_of_order_is_decided_in_this_method": true, "net_moment_μB_per_formula_unit": 0.97, "magnetisation_T": 0.039, "site_moments_μB": {"Yb": [0.47, -0.47]}, "spin_polarisation_at_fermi_level_percent": -36, "with_spin_orbit": {"sizes_of_spin_moments_μB": {"Yb": 0.3}, "net_spin_moment_μB_per_formula_unit": 0.64}, "without_it_on_the_same_k_points": {"sizes_of_spin_moments_μB": {"Yb": 0.44}, "net_spin_moment_μB_per_formula_unit": 0.88}, "list_of_orders": [{"order": "the ground state's order (spins opposed in half of the Yb–Yb pairs at 4.16 Å)", "energy_meV_per_magnetic_atom": -0.1}, {"order": "parallel spins", "energy_meV_per_magnetic_atom": 0}, {"order": "spins opposed in 1/3 of the Yb–Yb pairs at 4.16 Å", "energy_meV_per_magnetic_atom": 1.1}, {"order": "spins opposed in all of the Yb–Yb pairs at 4.16 Å", "energy_meV_per_magnetic_atom": 2.3}]}, "structure": {"cell": {"a": 8.325}, "sites": [["Yb", "8c", 0.25, 0.25, 0.25], ["Rh", "2a", 0, 0, 0], ["Rh", "12d", 0.25, 0, 0.5], ["Ge", "12e", 0.3232, 0, 0]], "relaxed_in": "r²SCAN", "starting_structure": "a measured one from the Crystallography Open Database"}, "ground_state": {"method": "r²SCAN", "program": "dft", "energy_above_hull_meV_per_atom": 12}, "notes_on_the_results": {"notes": ["By their coarse meshes of k-points, the list's energies can be several meV off.", "The polarisation is averaged over about 0.1 eV, and is negative since it favours the minority spin.", "Spins are opposed in half of the Yb–Yb pairs at 4.16 Å and in half at 5.89 Å.", "This is the lowest state found from six collinear starts. The list's distances and energies, per Yb, are from rougher runs with fewer k-points, on the structure relaxed from parallel spins. With the full k-points, and relaxed only where that promised a gain, this state lies 21 meV per Yb below parallel spins. Relaxing this order promised next to no gain, so its structure is the one to which the parallel start relaxed. The list leaves out further states, from +2.6 up.", "Spin–orbit coupling takes the ground state's density of states at the Fermi level from 1.19 to 1.48 per eV per atom. So large a change may come from a sharp peak, and is then unreliable."]}}